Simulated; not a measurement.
{"formula": "Ba2TiO4", "space_group": "P2_1/c", "property": "relaxed structure and ground state", "method": {"name": "vdW-DF3-opt2", "program": "VASP 6.6.1", "in_general": "The crystal is relaxed with density functional theory in VASP, a plane-wave PAW code, using vdW-DF3-opt2, a nonlocal van der Waals functional, with spin. DFT starts from a learned potential's guess (PET-MAD or PET-OMat) where that lies near the starting structure, and from the starting structure too where the guess goes far. A few collinear magnetic orders are tried wherever a moment survives, and the relaxation keeps the starting symmetry unless such an order lowers it. All this is at 0 K, for perfectly ordered crystals, without zero-point energy, spin–orbit coupling or a Hubbard U. VASP gives the energies, forces and stresses, and our own optimiser moves the atoms and the cell, with the stress corrected for the finite cutoff."}, "values": {"volume_Å3_per_atom": 17.55, "density_g_per_cm3": 5.23, "formation_energy_eV_per_atom": -3.245, "band_gap_eV": 4.23, "least_direct_gap_eV": 4.36, "magnetic_order": "none"}, "structure": {"cell": {"a": 6.12, "b": 7.657, "c": 11.813, "beta": 117.43}, "sites": [["Ba", "4e", 0.0253, -0.0003, 0.3012], ["Ba", "4e", 0.3073, 0.1579, 0.0749], ["Ti", "4e", 0.3433, 0.7201, 0.0827], ["O", "4e", 0.1407, 0.6741, 0.6373], ["O", "4e", 0.258, 0.6813, 0.4265], ["O", "4e", 0.2794, 0.0104, 0.5663], ["O", "4e", 0.332, 0.2385, 0.8113]], "relaxed_in": "vdW-DF3-opt2", "starting_structure": "a measured one from the Crystallography Open Database", "before_relaxation": {"space_group": "P2_1/c", "cell": {"a": 6.096, "b": 7.681, "c": 11.902, "beta": 117.77}, "sites": [["Ba", "4e", 0.0285, 0.0002, 0.3006], ["Ba", "4e", 0.31, 0.1588, 0.0754], ["Ti", "4e", 0.3413, 0.7202, 0.0824], ["O", "4e", 0.1445, 0.6757, 0.6396], ["O", "4e", 0.2505, 0.6801, 0.4267], ["O", "4e", 0.2872, 0.0066, 0.569], ["O", "4e", 0.3333, 0.2366, 0.8143]]}}, "measured": ["Measured at an unlisted temperature: a = 6.096 Å, b = 7.681 Å, c = 11.902 Å and β = 117.77° (Wu and Brown, Acta Crystallographica B 29, 2009, 1973; COD 2107242). The relaxed volume is 0.4% smaller. In the measured cell, the relaxed fractional coordinates put every atom within 0.06 Å of its measured place."], "notes_on_the_results": {"notes": ["Relaxed Ba₂TiO₄: space group P2_1/c, 28 atoms in the primitive cell, 17.55 Å³ per atom, 5.23 g/cm³", "Neighbours: Ba1 has 8 O at 2.68 to 2.94 Å. Ba2 has 8 O at 2.54 to 3.46 Å and 1 Ti at 3.36 Å [1 more O at 3.63 Å]. Ti has 4 O (1 at 1.80, 1 at 1.82 and 2 at 1.83 Å) [TiO₄ tetrahedron, angles 104 to 112°]. O1 has 1 Ti at 1.83 Å and 4 Ba at 2.70 to 2.96 Å. O2 has 1 Ti at 1.83 Å and 5 Ba (4 at 2.67 to 3.07 and 1 at 3.46 Å). O3 has 1 Ti at 1.80 Å and 3 Ba (1 at 2.54, 1 at 2.78 and 1 at 2.94 Å). O4 has 1 Ti at 1.82 Å and 4 Ba (3 at 2.68 to 2.84 and 1 at 3.25 Å). The shortest Ba–Ba distance is 3.89 Å.", "Formation energy: −3.245 eV per atom, from bcc Ba (space group Im-3m), ω-Ti (space group P6/mmm; vdW-DF3-opt2 puts this form 12 meV per atom lower than hcp Ti) and O₂ molecules.", "Magnetism: no moments survive from a start with parallel spins.", "Band gap (vdW-DF3-opt2): 4.23 eV, indirect, from the zone-boundary point k = (0.5, 0, 0) to Γ. The least direct gap is 4.36 eV, at Γ. Here k is in the reciprocal axes of the conventional cell."]}, "run_times": {"this_calculation": ["VASP, vdW-DF3-opt2 single point, 2 runs (28 atoms): 2.3 min (12 k-points, spin-polarised, light settings) and 3.7 min (40 k-points) on 32 vCPUs.", "The learned potential PET-OMat, finite-difference Hessian to precondition DFT's relaxation (28 atoms): 11 s on 4 vCPUs (AMD EPYC).", "VASP, vdW-DF3-opt2 relaxation (28 atoms, 12 k-points, 5 steps): 6.2 min on 32 vCPUs (Intel Xeon).", "VASP, vdW-DF3-opt2 single point with band energies (28 atoms, 24 k-points, bands at 104 k-points): 15 min on 32 vCPUs (Intel Xeon).", "Together these used 14 vCPU-hours."]}}